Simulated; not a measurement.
{"formula": "Pb0.233La0.767S", "space_group": "Fm-3m", "property": "random alloy", "of": {"alloy": "Pb1-xLaxS", "x": 0.767}, "method": {"name": "r²SCAN+rVV10 on a special quasirandom cell of 60 atoms, at 0 K and without the entropy of mixing", "program": "The DFT code, and icet 4.0 for the arrangement", "known_error": "We have no test on such alloys, and in our tests on eight alloys of two metals, the mixing energy missed the measured or fitted one by 17 meV per atom on average, and by 48 in Cu–Au."}, "notes": ["Pb and La differ by an odd number of valence electrons. The cell has no spin and no defect to compensate that, where a real alloy may trap or compensate its carriers.", "Neither end member was found to have moments, and the cell was calculated without spin.", "The distances are means over each shared site's 6 nearest atoms.", "The formation energy is relative to double hcp La, fcc Pb and orthorhombic S₈.", "Our list of phases has no other structure of this formula, so none was compared."], "values": {"mixing_energy_meV_per_atom": 54.0, "interaction_parameter_eV_per_shared_site": 0.604, "formation_energy_eV_per_atom": -1.993, "density_g_per_cm3": 6.05, "volume_Å3_per_atom": 25.63, "volume_above_vegards_law_percent": 0.7, "mean_nearest_neighbour_distances_Å": {"Pb–S": 2.96, "La–S": 2.95}}, "structure": {"cell": {"a": 5.897}, "sites": [[{"Pb": 0.233, "La": 0.767}, "4a", 0, 0, 0], ["S", "4b", 0.5, 0.5, 0.5]], "relaxed_in": "r²SCAN+rVV10", "starting_structure": "one between the relaxed PbS and LaS, both begun in the structure of PbS, which is a measured one from the Crystallography Open Database"}, "ground_state": {"method": "r²SCAN+rVV10", "program": "dft", "energy_above_hull_meV_per_atom": 233}, "notes_on_the_results": {"notes": ["The cell has no gap in r²SCAN+rVV10, so HSE06 wasn't run.", "Among measured and predicted phases the hull is of La2S3 (Pnma), LaPb3 (Pm-3m) and LaS (Fm-3m), and lies 179 meV per atom below the end members in this structure, from which the mixing energy is taken.", "The mixing energy takes the end members on the cell's own k-points, and would be 54.6 meV per atom with them on their usual meshes. In our tests on small cells of metals, the k-points left errors of up to 4 meV per atom in the mixing energy.", "The structure is the supercell's average, in PbS's symmetry, and the atoms lie up to 0.11 Å from its sites. A learned potential took the relaxation's first steps, and DFT finished it."]}, "run_times": {"this_property": ["r²SCAN+rVV10 single point, 9 runs (2 atoms): from 1 s (10×10×10 k-mesh, light settings) to 12 s (6×6×6 k-mesh, spin-polarised) on 4 vCPUs, summing to 56 s.", "r²SCAN+rVV10 single point (60 atoms, 80 k-points): 9.7 min on 16 vCPUs (AMD EPYC).", "r²SCAN+rVV10 relaxation, 7 runs (2 atoms): from 3 s (9×9×9 k-mesh, 2 steps) to 54 s (7×7×7 k-mesh, spin-polarised, 8 steps) on 4 vCPUs, summing to 2.1 min.", "r²SCAN+rVV10 relaxation (60 atoms, 36 k-points, 4 steps): 13 min on 16 vCPUs (AMD EPYC).", "r²SCAN+rVV10 single point with band energies, 3 runs (2 atoms): from 2 s (432 k-points, bands at 97 k-points) to 2 s (1,024 k-points, bands at 145 k-points) on 4 vCPUs, summing to 6 s.", "r²SCAN+rVV10+SOC single point with band energies, 2 runs (2 atoms, 6×6×6 k-mesh): 8 s (bands at 7 k-points) and 18 s (with a search for the band edges over many further k-points) on 4 vCPUs (Intel Xeon).", "The learned potential PET-MAD, first guess at the structure, which DFT may not use (2 atoms): 8 s on 4 vCPUs (AMD EPYC).", "The learned potential PET-MAD, relaxations of the shaken end members, with the choice of their supercell (60 atoms): 22 s on 4 vCPUs (Intel Xeon).", "icet and the learned potential PET-MAD, search for a special quasirandom structure, and its relaxation to start DFT from (60 atoms): 25 s on 4 vCPUs (Intel Xeon).", "r²SCAN+rVV10 relaxation, unconverged (60 atoms, 36 k-points, 6 steps): 20 min on 16 vCPUs (AMD EPYC).", "Together these used 12 vCPU-hours.", "Of these, the runs added for a random alloy's supercell (methods run: r²SCAN+rVV10, a learned potential) used 12 vCPU-hours.", "A calculation may also rest on runs that weren't added for it.", "Its runs, timed or not, include those on its pure end members."]}}